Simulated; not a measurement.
{"formula": "C2H4AlCl4Cu", "space_group": "Pna2_1", "property": "orbital make-up of the electronic states", "method": {"name": "r²SCAN+rVV10, with Löwdin's projections of the states", "program": "our DFT code", "known_error": "In our tests on 61 crystals, our DFT code and VASP agreed within 0.05 eV on a centre and 1 point on a share nine times in ten, but another choice of orbitals often changes a share by 10 to 60% of itself, and typically moves a centre by 0.1 eV, or by 0.3 for an early metal's d and 0.7 for a metal's p."}, "notes": ["Our DFT code projects the states on free atoms' orbitals, made orthogonal by Löwdin's method, and our own script averages over energy, so counts and shares are approximate.", "A shell's centre is the mean energy of the middle 80% of its filled states, over all its element's atoms, and its marks are the means around their 10% and 90% points. Its count includes its share of the bonds, so a formally empty shell has one too.", "Energies are from the valence-band top, and states are counted down to −12 eV, or −17 for Al 3p, C 2p and Cl 3p. A shell may have gaps between its marks, so its centre is a mean and needn't be a level. Weight in a distant band can pull a mark far out, and the centre too.", "The shares of the highest filled and the lowest empty state are means over any states that are degenerate with them. Those within 0.3 eV can differ, since a flatter band nearby can outweigh that state.", "The rest of the states lies in shells that aren't named, such as most elements' outer s, or in no orbital, as between the atoms. Most metals' empty p shells aren't projected on, so their neighbours' counts and shares take in part of that weight.", "The remaining notes are on the crystal's structure and ground state.", "r²SCAN binds monovalent Cu in halides too weakly against divalent Cu and the metal, by 0.3 to 0.5 eV for each Cu atom in our tests against measurement. So it makes the real CuCl, CuBr and CuI unstable, and halides with less Cu too stable.", "r²SCAN+rVV10 puts Cu's and Ag's filled d levels too high, so such a compound's gap is typically 1 to 2 eV too narrow, and can close."], "structure": {"cell": {"a": 7.172, "b": 15.785, "c": 6.921}, "sites": [["Cu", "4a", 0.0766, 0.0823, 0], ["Al", "4a", 0.187, 0.1295, 0.509], ["C", "4a", 0.0639, 0.8058, 0.5023], ["C", "4a", 0.1886, 0.8717, 0.5156], ["H", "4a", 0.0175, 0.7722, 0.6306], ["H", "4a", 0.0347, 0.7757, 0.3645], ["H", "4a", 0.2409, 0.3956, 0.8879], ["H", "4a", 0.2566, 0.3917, 0.1545], ["Cl", "4a", 0.0808, 0.9366, 0.0133], ["Cl", "4a", 0.1327, 0.2607, 0.5071], ["Cl", "4a", 0.1683, 0.5902, 0.2672], ["Cl", "4a", 0.1671, 0.5888, 0.7548]], "relaxed_in": "r²SCAN+rVV10", "starting_structure": "a measured one from the Crystallography Open Database"}, "values": {"filled_shells": {"Cu 3d": {"electrons_per_atom": 9.7, "centre_eV": -0.59, "lower_mark_eV": -2.6, "upper_mark_eV": -0.1}, "Al 3p": {"electrons_per_atom": 1.5, "centre_eV": null, "lower_mark_eV": null, "upper_mark_eV": -3.0}, "C 2p": {"electrons_per_atom": 3.3, "centre_eV": null, "lower_mark_eV": null, "upper_mark_eV": -1.6}, "H 1s": {"electrons_per_atom": 0.7, "centre_eV": -5.75, "lower_mark_eV": -9.5, "upper_mark_eV": -2.9}, "Cl 3p": {"electrons_per_atom": 5.5, "centre_eV": -3.01, "lower_mark_eV": -4.9, "upper_mark_eV": -1.5}}, "shares_within_0.3_eV_of_the_valence_band_top_percent": {"Cu 3d": 78, "Cl 3p": 12, "C 2p": 6, "the rest": 3}, "shares_within_0.3_eV_of_the_conduction_band_bottom_percent": {"C 2p": 72, "Cu 3d": 9, "Cl 3p": 3, "Al 3p": 2, "H 1s": 1, "the rest": 14}, "shares_of_the_highest_filled_state_percent": {"Cu 3d": 76, "Cl 3p": 22, "H 1s": 1, "C 2p": 1, "the rest": 1}, "shares_of_the_lowest_empty_state_percent": {"C 2p": 68, "Cu 3d": 9, "Al 3p": 3, "Cl 3p": 2, "H 1s": 1, "the rest": 16}}, "ground_state": {"method": "r²SCAN+rVV10", "program": "our DFT code", "energy_above_hull_meV_per_atom": 63, "magnetic_order": "none"}, "notes_on_the_results": {"notes": ["Part of Al 3p lies far down, among the s bands, which pull its lower mark down to −15.5 eV, and can pull its centre too, which comes out at −8.70 eV, so neither is given as a value.", "Part of C 2p lies far down, among the s bands, which pull its lower mark down to −8.4 eV, and can pull its centre too, which comes out at −4.48 eV, so neither is given as a value.", "The remaining notes are on the crystal's structure and ground state.", "Its volume ends 6% smaller than in the measured structure from which it began. The calculation leaves out thermal and zero-point expansion."]}, "run_times": {"this_property": ["Our DFT code, r²SCAN+rVV10 single point with density of states (48 atoms, 48 k-points, 256-point k-mesh for the density of states): 3.1 min on 16 vCPUs (AMD EPYC)."]}}